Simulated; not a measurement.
{"formula": "Y12Co6Pd", "space_group": "Im-3", "property": "relaxed structure and formation energy", "method": {"name": "r²SCAN", "program": "dft", "known_error": "On magnetic metals in our tests, it missed measured formation enthalpies by 0.08 eV per atom and volumes by 2% on average. Its competing phases and elements may have used any of our builds. Put on one zero, their energies agreed within 0.13 meV per atom in nine of ten, but about one magnetic run in fifty ended in another state."}, "notes": ["A learned potential took the relaxation's first steps, and DFT finished it. No distortion of lower symmetry was looked for, except any that an order of spins or orbitals brings, so the crystal may be unstable against one.", "The hull is built from a list of measured and predicted phases of these elements, in the same method. Most of those were relaxed by a learned potential and then loosely by DFT, which in a few left the potential's cell as it was.", "In our tests the cohesive energies of 22 transition metals missed by 0.4 eV per atom on average, and a compound carries its elements' errors in proportion.", "The states at the Fermi level are averaged over about 0.1 eV.", "The formation energy is relative to hcp Y (ferromagnetic in r²SCAN, unlike the real metal; the moments lower that metal by about 40 meV per Y atom), ferromagnetic fcc Co (lower in r²SCAN than its usual form) and fcc Pd (ferromagnetic in r²SCAN, unlike the real metal; the moments lower that metal by about 10 meV per Pd atom).", "Our list of phases has no other structure of this formula, so none was compared.", "r²SCAN puts the magnetic metals Cr, Fe and Co too low in energy beside many of their compounds, so one that has been made can seem unstable, most of all where that element is among its competing phases. In our tests, the formation energies of CoSb, Co₂P, Zr₂Co, HfCo₂, FeGe, FeSi and Cr₃Si lay about 0.1 to 0.2 eV per atom above measured ones, but those of Pt's alloys with Cr or Fe (CrPt₃, FePt, FePt₃ and Fe₃Pt) lay about as far below.", "r²SCAN can give a metal moments that are too large, or that the real one lacks, and can choose the wrong order."], "caution": "Some of these results are doubtful; see the notes after them.", "structure": {"cell": {"a": 9.632}, "sites": [["Y", "24g", 0, 0.1927, 0.2999], ["Co", "12e", 0.1119, 0, 0.5], ["Pd", "2a", 0, 0, 0]], "relaxed_in": "r²SCAN", "before_relaxation": {"source": "a calculated one from the Alexandria database", "space_group": "Im-3", "cell": {"a": 9.621}, "sites": [["Y", "24g", 0, 0.1942, 0.3002], ["Co", "12e", 0.1131, 0, 0.5], ["Pd", "2a", 0, 0, 0]]}}, "values": {"formation_energy_eV_per_atom": -0.113, "energy_above_hull_meV_per_atom": 62, "cohesive_energy_eV_per_atom": 4.42, "band_gap_eV": 0.0, "states_at_fermi_level_per_eV_per_atom": 0.8, "unenhanced_sommerfeld_coefficient_mJ_per_K2_per_mol_of_atoms": 1.9, "density_g_per_cm3": 5.68, "volume_Å3_per_atom": 23.51, "magnetic_order": "ferrimagnetic", "kind_of_order_is_decided_in_this_method": false, "net_moment_μB_per_formula_unit": 0.3, "dimensions_of_bonding": 3, "is_polar": false, "nearest_neighbours_Å": {"Co–Co": 2.16, "Y–Co": 2.69, "Y–Pd": 3.43}, "neighbours": {"Y": "4 Co (1 at 2.69, 2 at 2.88 and 1 at 3.47 Å), 1 Pd at 3.43 Å and 8 Y (4 at 3.53 and 4 at 3.58 Å)", "Co": "1 Co at 2.16 Å and 8 Y (2 at 2.69, 4 at 2.88 and 2 at 3.47 Å)", "Pd": "12 Y at 3.43 Å [icosahedron]"}, "lowest_mixture_of_other_formulas": [{"formula": "YCo", "space_group": "R-3m", "share_of_atoms": 0.632, "formation_energy_eV_per_atom": -0.116, "structure_is_from": "the Materials Project"}, {"formula": "Y3Pd", "space_group": "Pnma", "share_of_atoms": 0.21, "formation_energy_eV_per_atom": -0.481, "structure_is_from": "the Materials Project"}, {"formula": "Y", "share_of_atoms": 0.158}], "energy_above_that_mixture_meV_per_atom": 62}, "notes_on_the_results": {"notes": ["The relaxed crystal is itself among the listed phases, one from Alexandria.", "The magnetic order is undecided, since the lowest states are too close to rank with confidence."]}, "run_times": {"relaxation_and_ground_state": ["The learned potential PET-OMat, first guess at the structure, which DFT may not use (19 atoms): 11 s on 4 vCPUs (AMD EPYC).", "r²SCAN single point, 3 runs (19 atoms): from 13 s (5×5×5 k-mesh, light settings) to 25 s (6×6×6 k-mesh) on 4 vCPUs (AMD EPYC), summing to 57 s.", "r²SCAN single point, 10 runs (spin-polarised): from 12 s (19 atoms, 5×5×5 k-mesh, light settings) to 77 s (38 atoms, 108 k-points) on 16 vCPUs (AMD EPYC), summing to 6.4 min.", "r²SCAN relaxation, 3 runs: from 12 s (19 atoms, 5×5×5 k-mesh, 5 steps) to 3.2 min (38 atoms, 108 k-points, spin-polarised, 6 steps) on 16 vCPUs (AMD EPYC), summing to 3.9 min.", "r²SCAN single point, 2 runs (spin-polarised, light settings): 2.0 min (38 atoms, 54 k-points) and 6.6 min (19 atoms, 5×5×5 k-mesh) on 16 vCPUs (AMD EPYC).", "r²SCAN single point with band energies (19 atoms, 6×6×6 k-mesh, bands at 35 k-points, spin-polarised): 37 s on 16 vCPUs (AMD EPYC).", "Together these used 5.3 vCPU-hours."]}}